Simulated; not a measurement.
{"formula": "LiSO3F", "space_group": "C2/m", "property": "Seebeck coefficient against doping and temperature", "of": {"carriers": "electrons"}, "method": {"name": "Boltzmann equation at a constant relaxation time, on r²SCAN's bands with spin–orbit coupling and without rVV10", "program": "The DFT code and BoltzTraP2 26.3.1", "known_error": "In our only tests with gaps over 1 eV in r²SCAN, on three oxides and TiCoSb, whose gaps reach 2.2 eV, it fell short of all 14 measured coefficients, typically by a third."}, "notes": ["BoltzTraP2 interpolated the bands from 142 k-points that symmetry leaves distinct, and misses further points near the edges by about 1 meV.", "Each mass is that of one parabolic band with as many electrons and the same conductivity or Seebeck coefficient.", "The values without an axis are for grains of all orientations side by side. In so low a symmetry the axes are the conductivity's principal ones, which are found anew at each doping and temperature.", "While one sign of carrier conducts, the coefficient depends on how the relaxation time changes with energy, and not on its length. The second set of values has scattering in proportion to the density of states, which in doped crystals missed measurements by more, nearly always falling short, and sometimes had the wrong sign.", "The highest power factor is sought among the dopings of 10¹⁷ to 10²¹ per cm³ that give the coefficient the carriers' own sign, and leave the Fermi level within 0.5 eV of the gap.", "Doping only moves the Fermi level in the static crystal's bands, which is crude at 10²¹ per cm³. Phonon drag and polarons are left out, and whether the crystal can be so doped or so heated isn't calculated.", "The remaining notes are on the crystal's structure and ground state.", "The gap in r²SCAN+rVV10 is typically 20 to 30% too narrow, by our tests."], "caution": "Some of these results are doubtful; see the notes after them.", "structure": {"cell": {"a": 8.436, "b": 7.458, "c": 4.649, "beta": 92.42}, "sites": [["Li", "4g", 0, 0.1929, 0], ["S", "4i", 0.2915, 0, 0.2948], ["O", "4i", 0.1248, 0, 0.1994], ["O", "8j", 0.1267, 0.3361, 0.7642], ["F", "4i", 0.2839, 0, 0.6321]], "relaxed_in": "r²SCAN+rVV10", "starting_structure": "a measured one from the Crystallography Open Database"}, "values": {"net_doping_per_cm3": [1e+18, 1e+19, 1e+20, 1e+21], "seebeck_coefficient_microvolt_per_K": {"300 K": [-438, -245, -87, null], "600 K": [-528, -331, -150, null], "900 K": [-581, -384, -195, -62]}, "seebeck_coefficient_with_scattering_by_density_of_states_microvolt_per_K": {"300 K": [-388, -200, -59, null], "600 K": [-479, -284, -111, null], "900 K": [-531, -334, -150, -31]}, "seebeck_coefficient_by_axis_microvolt_per_K": {"best conducting": {"300 K": [-438, -245, -86, null], "600 K": [-528, -332, -150, null], "900 K": [-582, -384, -196, -60]}, "second": {"300 K": [-438, -244, -87, null], "600 K": [-528, -331, -150, null], "900 K": [-581, -384, -195, -62]}, "third": {"300 K": [-438, -245, -87, null], "600 K": [-528, -331, -149, null], "900 K": [-580, -383, -194, -64]}}, "conductivity_over_relaxation_time_1e18_per_ohm_m_s": {"300 K": [0.043, 0.43, 4.2, null], "600 K": [0.042, 0.42, 4.1, null], "900 K": [0.041, 0.41, 4.0, 35]}, "conductivity_over_relaxation_time_by_axis_1e18_per_ohm_m_s": {"best conducting": {"300 K": [0.048, 0.48, 4.6, null], "600 K": [0.047, 0.46, 4.6, null], "900 K": [0.045, 0.45, 4.5, 39]}, "second": {"300 K": [0.041, 0.41, 3.9, null], "600 K": [0.04, 0.4, 3.9, null], "900 K": [0.038, 0.38, 3.8, 33]}, "third": {"300 K": [0.04, 0.4, 3.9, null], "600 K": [0.039, 0.39, 3.9, null], "900 K": [0.038, 0.38, 3.7, 32]}}, "fermi_level_above_the_conduction_band_bottom_eV": {"300 K": [-0.07, 0.0, 0.11, null], "600 K": [-0.19, -0.06, 0.1, null], "900 K": [-0.33, -0.15, 0.06, 0.49]}, "conductivity_mass_in_electron_masses": {"300 K": [0.66, 0.66, 0.67, null], "600 K": [0.67, 0.67, 0.69, null], "900 K": [0.69, 0.69, 0.71, 0.81]}, "seebeck_mass_in_electron_masses": {"300 K": [0.65, 0.65, 0.66, null], "600 K": [0.65, 0.65, 0.66, null], "900 K": [0.66, 0.66, 0.66, 0.7]}, "highest_power_factor_over_relaxation_time_1e10_W_per_m_K2_s": {"300 K": 3.4, "600 K": 9.2, "900 K": 17}, "doping_at_that_power_factor_per_cm3": {"300 K": 5e+19, "600 K": 1e+20, "900 K": 2e+20}, "seebeck_coefficient_at_that_power_factor_microvolt_per_K": {"300 K": -129, "600 K": -137, "900 K": -135}, "gap_of_these_bands_eV": 6.91}, "ground_state": {"method": "r²SCAN+rVV10", "program": "dft", "energy_above_hull_meV_per_atom": 0, "magnetic_order": "none"}, "notes_on_the_results": {"notes": ["The bands have a gap of 6.91 eV, against a gap of 6.91 eV without spin–orbit coupling.", "Within 0.3 eV of their bottom, the conduction bands have minima at Γ (one valley).", "A null Seebeck coefficient at one doping is where the Fermi level would lie over 0.5 eV beyond the gap, which wasn't calculated.", "The remaining notes are on the crystal's structure and ground state.", "Its volume ends 10% smaller and its cell's c ends 7% shorter than in the measured structure from which it began. The calculation leaves out thermal and zero-point expansion."]}, "run_times": {"this_property": ["r²SCAN single point, 2 runs (12 atoms): 6 s (64 k-points) and 13 s (288 k-points) on 4 vCPUs (AMD EPYC).", "r²SCAN single point with band energies (12 atoms, 64 k-points, bands at 129 k-points): 7 s on 16 vCPUs (AMD EPYC).", "r²SCAN single point with band energies (12 atoms, 64 k-points, bands at 5 k-points): 6 s on 4 vCPUs (AMD EPYC).", "r²SCAN+SOC single point with band energies, 3 runs (12 atoms, 64 k-points): from 6 s (bands at 5 k-points) to 14 s (bands at 89 k-points) on 16 vCPUs (AMD EPYC), summing to 33 s.", "BoltzTraP2, band interpolation and Boltzmann transport (12 atoms, 7 bands, 142 irreducible k-points): 6 s on 4 vCPUs (Intel Xeon).", "BoltzTraP2, band interpolation and search for valleys (12 atoms, 7 bands, 142 irreducible k-points): 3 s on 4 vCPUs (Intel Xeon).", "Together these used 13 vCPU-minutes."]}}